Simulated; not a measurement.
{"material": "amorphous Si₃₈Ti₃₈Hf₂₄ oxide", "family": "amorphous high-κ oxides", "design": {"base": "Ti", "second": "Hf", "second_percent": 24, "third": "Si", "third_percent": 38, "fourth": null, "fourth_percent": 0, "nitrogen": 0}, "nominal_atomic_percent": {"Hf": 8.0, "O": 66.67, "Si": 12.67, "Ti": 12.67}, "method": "One cell of this glass, which learned potentials quenched from the melt and DFT then relaxed. One cell's values scatter about the glass's. Springs kept the hot anions from pairing. So fast a quench leaves more disorder than a real glass has, and the composition may really crystallise or unmix. VASP then calculated the cells in r²SCAN+rVV10 at one k-point, without spin. A cell counts as relaxed if no force is over 0.15 eV/Å. A learned potential proposes how the ions follow a strain or a field, and directions in which it slides are pinned. That can leave one cell's modulus a fifth too high. The moduli are Voigt's averages, an upper bound. Neighbours are counted within 1.32 times the cation's usual distance to its three nearest anions, and their means are over the cations. The mean bond length averages each kind of bond's median. The formation energy is from the elements' crystals and molecules, whose runs had their own cutoff and k-meshes, with no correction. The electrons' responses are plain r²SCAN's. The spectrum is of independent electrons on a finer mesh, with the empty bands raised by HSE06's shift. Tauc's line is fitted where α is 30,000 to 200,000 per cm, and no gap is given where it ends well below the cells' lowest transitions. The index is at 633 nm, from ε∞ in a finite field, with that spectrum's dispersion.", "check_against_measurements": {"summary": "Against measurements on dense films and bulk glasses of oxides and oxynitrides, this method's mean error, and its root-mean-square error in a change, were: density 1% low and 5% (45 cases); Young's modulus 18% low and 21% (29 cases); index 1% high and 3% (34 cases); dielectric constant κ 3% low and 37% (76 cases); Tauc gap 13% low and 23% (31 cases, and 1 with no value). Over amorphous materials of all sorts, they were 1% high and 2% for 50 bond lengths, and 1% high and 13% for 53 coordination numbers. No formation energy or thermal conductivity was compared.", "properties": {"density": {"bar": "met", "least_change_taken_as_resolved": "12%"}, "Young's modulus": {"bar": "missed, with an error in a change of 21% (23% among films), against a bar of 11% and 64% for predicting no change", "least_change_taken_as_resolved": "26%"}, "refractive index": {"bar": "missed, with an error in a change of 4.1% among films, against a bar of 3.5% and 19% for predicting no change", "least_change_taken_as_resolved": "7%"}, "dielectric constant κ": {"bar": "missed, with an error in a change of 37% (45% among films), against a bar of 15% and 90% for predicting no change", "least_change_taken_as_resolved": "57%"}, "Tauc gap": {"bar": "missed, with an error in a change of 23%, against a bar of 9% and 39% for predicting no change", "least_change_taken_as_resolved": "26%"}, "mean bond length": {"bar": "missed, with an error in a change of 2.7% among films, against a bar of 2% and 22% for predicting no change", "least_change_taken_as_resolved": "4%"}, "mean coordination number": {"bar": "missed, with an error in a change of 13% (15% among films), against a bar of 10% and 69% for predicting no change", "least_change_taken_as_resolved": "17%"}}}, "atoms_in_the_cell": {"Hf": 8, "O": 68, "Si": 13, "Ti": 13}, "density_g_per_cm3": 4.785, "youngs_modulus_gpa": 127.438, "mean_coordination": 5.265, "mean_bond_length_angstrom": 1.905, "formation_energy_ev_per_atom": -3.251, "static_dielectric_constant": 12.538, "refractive_index": 1.992, "tauc_gap_ev": 4.507, "bulk_modulus_gpa": 90.377, "shear_modulus_gpa": 50.371, "electronic_dielectric_constant": 3.822, "hse06_gap_between_levels_at_gamma_ev": 4.092, "failures": [], "structure_from_the_learned_potential": {"cubic_cell_side_angstrom": 10.69, "positions_angstrom": {"Hf": [[0.047, 6.083, 6.678], [8.363, 7.382, 4.304], [5.064, 4.18, 8.138], [10.254, 6.245, 0.963], [7.205, 6.738, 10.574], [8.072, 4.116, 2.286], [6.782, 10.626, 5.16], [2.159, 4.924, 9.898]], "O": [[6.624, 2.365, 1.63], [1.209, 2.566, 7.907], [7.092, 1.783, 4.364], [0.268, 10.536, 6.768], [6.313, 4.134, 3.372], [1.568, 5.525, 7.969], [2.799, 1.056, 4.879], [5.029, 9.863, 5.892], [10.478, 5.114, 4.876], [3.885, 5.835, 8.68], [3.521, 2.699, 6.788], [0.232, 9.633, 4.128], [4.464, 3.199, 4.531], [3.898, 2.269, 2.142], [9.842, 4.299, 7.516], [6.895, 7.518, 8.714], [3.512, 8.603, 8.099], [1.962, 3.177, 0.415], [7.329, 1.111, 9.912], [5.65, 2.292, 8.338], [3.547, 9.52, 10.523], [3.103, 5.517, 0.825], [0.15, 4.579, 10.417], [8.803, 0.539, 5.44], [9.294, 7.616, 10.531], [1.099, 2.366, 2.497], [2.468, 8.959, 5.282], [9.133, 2.883, 3.633], [8.317, 5.749, 3.32], [9.851, 7.655, 2.661], [8.23, 6.144, 6.25], [8.039, 0.118, 1.515], [1.662, 7.642, 2.988], [5.855, 4.635, 6.352], [6.331, 6.676, 4.56], [9.919, 7.825, 5.67], [10.324, 2.501, 5.654], [4.237, 7.788, 1.517], [6.911, 4.768, 8.733], [8.811, 2.729, 0.824], [7.339, 9.283, 3.538], [7.188, 8.168, 1.196], [4.465, 8.32, 4.076], [7.197, 0.41, 7.286], [4.2, 6.715, 6.093], [5.73, 5.771, 0.927], [2.983, 0.613, 8.503], [10.604, 1.288, 0.175], [1.934, 3.6, 4.808], [0.743, 9.751, 9.714], [7.968, 3.099, 6.211], [5.223, 0.526, 3.838], [3.356, 3.332, 9.119], [10.373, 4.469, 2.215], [9.09, 9.288, 8.247], [7.292, 8.59, 5.967], [4.037, 5.842, 3.276], [9.496, 1.757, 8.106], [9.572, 6.78, 8.243], [2.268, 0.693, 0.754], [1.849, 6.522, 5.635], [5.358, 10.368, 8.922], [8.426, 5.367, 0.667], [5.562, 10.091, 1.486], [0.465, 9.634, 1.527], [3.222, 9.968, 2.591], [1.024, 7.936, 7.546], [1.038, 6.941, 10.337]], "Si": [[10.434, 2.796, 7.284], [0.845, 10.68, 0.35], [2.422, 2.089, 1.552], [7.72, 1.509, 0.725], [2.754, 2.166, 8.144], [3.805, 9.935, 8.982], [7.044, 9.578, 1.921], [3.111, 2.601, 5.202], [8.625, 2.17, 5.026], [4.317, 6.191, 1.615], [4.101, 9.375, 1.344], [0.403, 8.719, 2.83], [6.365, 0.898, 8.614]], "Ti": [[0.055, 3.051, 0.842], [8.188, 7.802, 7.55], [3.655, 10.199, 4.355], [0.259, 3.678, 4.025], [0.683, 9.098, 5.855], [9.222, 0.182, 7.313], [5.39, 8.017, 5.607], [0.006, 8.11, 9.307], [2.855, 6.949, 7.5], [5.457, 2.242, 3.149], [7.865, 4.61, 7.142], [5.375, 5.085, 4.564], [2.848, 7.236, 4.307]]}}, "structure_relaxed_by_dft": {"cubic_cell_side_angstrom": 10.673, "positions_angstrom": {"Hf": [[0.038, 6.08, 6.651], [8.351, 7.362, 4.284], [5.059, 4.194, 8.163], [10.222, 6.232, 0.973], [7.181, 6.681, 10.518], [8.03, 4.107, 2.268], [6.784, 10.594, 5.136], [2.141, 4.916, 9.891]], "O": [[6.598, 2.344, 1.619], [1.201, 2.589, 7.936], [7.083, 1.779, 4.348], [0.269, 10.549, 6.768], [6.298, 4.12, 3.378], [1.555, 5.521, 7.961], [2.798, 1.049, 4.899], [5.024, 9.842, 5.888], [10.447, 5.129, 4.847], [3.864, 5.84, 8.673], [3.493, 2.725, 6.795], [0.238, 9.632, 4.119], [4.469, 3.181, 4.554], [3.888, 2.269, 2.167], [9.827, 4.315, 7.5], [6.86, 7.53, 8.68], [3.501, 8.602, 8.057], [1.962, 3.177, 0.424], [7.329, 1.101, 9.886], [5.662, 2.309, 8.313], [3.542, 9.472, 10.5], [3.099, 5.503, 0.828], [0.135, 4.566, 10.394], [8.793, 0.547, 5.432], [9.272, 7.599, 10.497], [1.078, 2.337, 2.486], [2.466, 8.93, 5.274], [9.114, 2.906, 3.629], [8.295, 5.743, 3.284], [9.834, 7.655, 2.649], [8.217, 6.134, 6.231], [8.042, 0.093, 1.499], [1.658, 7.629, 2.985], [5.844, 4.642, 6.38], [6.325, 6.655, 4.56], [9.904, 7.826, 5.655], [10.315, 2.512, 5.656], [4.253, 7.758, 1.53], [6.895, 4.811, 8.77], [8.802, 2.706, 0.842], [7.337, 9.248, 3.519], [7.179, 8.118, 1.168], [4.471, 8.301, 4.067], [7.179, 0.408, 7.259], [4.201, 6.687, 6.08], [5.735, 5.721, 0.943], [2.968, 0.619, 8.502], [10.608, 1.289, 0.134], [1.935, 3.606, 4.775], [0.77, 9.724, 9.676], [7.944, 3.126, 6.19], [5.228, 0.502, 3.821], [3.369, 3.331, 9.138], [10.37, 4.469, 2.203], [9.069, 9.288, 8.246], [7.288, 8.574, 5.945], [4.039, 5.822, 3.283], [9.463, 1.779, 8.1], [9.542, 6.78, 8.215], [2.287, 0.688, 0.738], [1.858, 6.496, 5.638], [5.344, 10.361, 8.906], [8.412, 5.346, 0.657], [5.562, 10.06, 1.473], [0.475, 9.623, 1.508], [3.217, 9.935, 2.589], [1.011, 7.918, 7.522], [1.029, 6.926, 10.343]], "Si": [[10.419, 2.81, 7.286], [0.864, 10.66, 0.323], [2.421, 2.08, 1.554], [7.706, 1.488, 0.725], [2.75, 2.176, 8.158], [3.792, 9.92, 8.966], [7.044, 9.53, 1.896], [3.095, 2.601, 5.208], [8.61, 2.18, 5.018], [4.318, 6.161, 1.625], [4.101, 9.342, 1.34], [0.406, 8.718, 2.816], [6.355, 0.902, 8.591]], "Ti": [[0.05, 3.037, 0.828], [8.163, 7.818, 7.535], [3.665, 10.185, 4.352], [0.248, 3.685, 4.001], [0.684, 9.105, 5.849], [9.207, 0.198, 7.315], [5.38, 7.996, 5.601], [0.002, 8.083, 9.301], [2.839, 6.941, 7.486], [5.459, 2.239, 3.166], [7.853, 4.623, 7.151], [5.37, 5.065, 4.586], [2.845, 7.216, 4.297]]}}, "run_times": ["melt and quench on the learned potential PET-MAD-S 1.6 (with VASP's single points, to correct its pressure), 4 runs (96 to 102 atoms): 7,144 to 7,929 s each on 4 vCPUs (AMD EPYC).", "r²SCAN+rVV10 relaxation in VASP, 6 runs (96 to 102 atoms): 396 to 1,461 s each on 16 vCPUs (AMD EPYC, Intel Xeon).", "r²SCAN response to a field in VASP, 4 runs (96 to 102 atoms): 834 to 1,687 s each on 16 vCPUs (AMD EPYC, Intel Xeon).", "r²SCAN+rVV10 force constants in VASP, 4 runs (96 to 102 atoms): 812 to 1,068 s each on 16 vCPUs (AMD EPYC, Intel Xeon).", "r²SCAN+rVV10 elastic constants in VASP, 5 runs (96 to 102 atoms): 1,096 to 5,237 s each on 16 vCPUs (AMD EPYC, Intel Xeon).", "HSE06 levels in VASP, 4 runs (96 to 102 atoms): 163 to 293 s each on 16 vCPUs (AMD EPYC, Intel Xeon).", "r²SCAN optical spectrum in VASP, 4 runs (96 to 102 atoms): 532 to 1,580 s each on 16 vCPUs (AMD EPYC, Intel Xeon).", "melt and quench on the learned potential PET-MAD-S 1.6, 2 runs (102 atoms): 4,267 to 4,796 s each on 4 vCPUs (Intel Xeon).", "r²SCAN+rVV10 elastic constants in VASP, with no result: 1,642 s on 16 vCPUs (AMD EPYC)."]}